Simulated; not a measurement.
{"formula": "SrIn5", "space_group": "P6/mmm", "property": "optical response and colour of a metal", "method": {"name": "r²SCAN", "program": "dft", "known_error": "In our tests on 21 metals, its reflectance near 633 nm missed the measured one by 4 percentage points in the median, but by 19 to 28 in copper, TiN and AuAl₂, and in an earlier test by 38 in VN."}, "notes": ["The spectrum is that of independent particles, without local fields or spin–orbit coupling. The free electrons' damping isn't calculated, but taken as 0.1 eV. The transitions between bands are smeared by 0.1 eV, and their lifetimes, which would smooth peaks and dips, are left out.", "A reflectance is a flat surface's at normal incidence, and the colour is that of its mirror reflection in daylight. They and ε are means over polarisations. The film is free-standing and has that mean ε, and the sunlight is AM1.5G. The sphere is far smaller than the wavelength, and a value for a range is a mean over photon energy.", "The lowest plasmon is taken as the first energy at which ε₁ rises through zero with an ε₂ under 2, or under 5 if that zero is sharp. The strongest peak of energy loss can lie far higher. Over 8 eV ε₁ often grazes zero, so the plasmon can be many eV wide, and another zero could have counted. Its energy hasn't been tested against measurement."], "caution": "The crystal's structure or ground state is in some doubt; see the notes after the results.", "values": {"unscreened_plasma_energy_of_free_electrons_eV": 5.74, "least_unscreened_plasma_energy_over_polarisations_eV": 4.27, "polarisation_of_plasmon_and_onset": "across c", "lowest_plasmon_eV": 10.94, "interband_onset_eV": null, "reflectance_percent": {"450 nm": 79, "550 nm": 82, "633 nm": 83, "650 nm": 83}, "permittivity_at_633_nm": {"ε1": -30, "ε2": 22}, "interband_ε2": {"0.5 eV": 100, "0.75 eV": 90, "1 eV": 68, "1.25 eV": 56, "1.5 eV": 44, "2 eV": 19, "3 eV": 7.0, "5 eV": 3.2}, "plasmonic_quality_−ε1/ε2_at_633_nm": 1.4, "colour_CIELAB": {"L*": 93, "a*": 0, "b*": 2, "C*": 2}, "sunlight_absorbed_by_an_opaque_piece_percent": 20, "daylight_through_a_10_nm_film_percent": 19, "width_of_hyperbolic_range_eV": 0.0, "absorption_of_a_small_sphere_in_water_um2_per_um3": {"400 to 700 nm": 8.7, "700 to 1350 nm": 2.1}, "mean_interband_ε2_from_800_to_2500_nm": 71}, "structure": {"cell": {"a": 5.195, "c": 7.129}, "sites": [["Sr", "1a", 0, 0, 0], ["In", "1b", 0, 0, 0.5], ["In", "4h", "1/3", "2/3", 0.2759]], "relaxed_in": "r²SCAN", "starting_structure": "a calculated one from the Alexandria database"}, "ground_state": {"method": "r²SCAN", "program": "dft", "energy_above_hull_meV_per_atom": 42, "magnetic_order": "none"}, "notes_on_the_results": {"notes": ["The free electrons' plasma energy is 5.74 eV (6.3 across c and 4.3 along c). The plasmon is given for light polarised across c, where the crystal conducts best. With the transitions between bands, the lowest plasmon lies at 10.94 eV, where that polarisation's ε₁ rises through zero and ε₂, with the free electrons' part, is 0.16.", "For light polarised across c, the ε₂ of the transitions between bands is already over 1 at 0.3 eV, the lowest energy that is looked at, so no onset is given. A clear window, in which it stays under 1 just above the plasmon, is looked for only where the plasmon lies under 5 eV.", "At 633 nm, by axis, ε is −35 + 16i across c and −21 + 32i along c. Depending on the polarisation, it reflects 87% across c and 74% along c, a contrast of 14 points by the unrounded values.", "The absorption of a small sphere of it in water has no strong, clear peak between 0.5 and 5 eV, but rises to 135 μm² per μm³ by 5 eV. The sphere's plasmon needs ε₁ near −3.5 and a small ε₂.", "From 0.65 eV to 1.00 eV, ε₁ is negative for one polarisation and positive for another. But to count as hyperbolic it has to be larger in size than ε₂ in both, and no such range is 0.05 eV wide. Within that stretch it comes nearest at 0.76 eV, where ε is −70 + 121i across c and 19 + 49i along c.", "The remaining notes are on the crystal's structure and ground state.", "Learned potentials relaxed some other structures of this formula and put them higher, and DFT didn't calculate them, so one may still be lower."]}, "run_times": {"this_property": ["r²SCAN single point with independent-particle optics (6 atoms, 486 k-points, 92 bands, k·p interpolation between the k-points): 63 s on 4 vCPUs (AMD EPYC)."]}}